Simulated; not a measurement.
{"formula": "YAl3(BO3)4", "space_group": "R32", "property": "sound speeds, the Debye temperature, and rough estimates of the thermal conductivity", "method": {"name": "Christoffel's equation for sound, starting from the crystal as relaxed in LAK", "program": "VASP 6.6.1", "run_in": "LAK", "by_quantity": ["Debye temperature, longitudinal speed of sound, transverse speed of sound: LAK, from the elastic constants"], "in_general": "The elastic constants, from strained cells in the ground state's own method, give the speeds and the Debye temperature. Cahill's model gives the conductivity of a glass, and Slack's formula a rough one for the crystal, with no scattering calculated and the anharmonicity guessed from Poisson's ratio. In our test on 51 measured crystals, with r²SCAN's elastic constants, Slack's was typically off by a factor of 2.6, either way. The ground state's own program gives the stresses. Our own scripts fit the elastic constants to them, and apply the published formulas."}, "structure": {"cell": {"a": 9.307, "c": 7.281}, "sites": [["Y", "3a", 0, 0, 0], ["Al", "9d", 0.4445, 0, 0], ["B", "3b", 0, 0, 0.5], ["B", "9e", 0.5568, 0, 0.5], ["O", "9e", 0.1488, 0, 0.5], ["O", "9e", 0.4085, 0, 0.5], ["O", "18f", 0.0328, 0.8157, 0.1887]], "relaxed_in": "LAK", "starting_structure": "a calculated one from the Materials Project"}, "values": {"longitudinal_sound_speed_of_a_polycrystal_in_km/s": 9.45, "shear_sound_speed_of_a_polycrystal_in_km/s": 5.04, "Debye_mean_of_the_sound_speeds_in_km/s": 5.56, "highest_sound_speed_in_any_direction_in_km/s": 10.73, "lowest_sound_speed_in_any_direction_in_km/s": 4.14, "acoustic_impedance_of_a_polycrystal_in_MRayl": 34.9, "Debye_temperature_from_the_elastic_constants_in_K": 793, "least_lattice_thermal_conductivity_at_300_K_by_Cahill's_model_in_W/(m_K)": 1.64, "lattice_thermal_conductivity_at_300_K_by_Slack's_formula_in_W/(m_K)": 9.3}, "notes_on_the_results": {"notes": ["Sound, from the elastic constants by VASP's LAK: in a polycrystal 9.45 km/s lengthwise and 5.04 in shear, from a bulk modulus of 205 GPa, a shear modulus of 93.8 GPa and a density of 3.69 g/cm³. Its acoustic impedance is 34.9 MRayl.", "The three waves' speeds in km/s are 10.64, 5.66 and 4.14 along a; 8.70, 4.58 and 4.58 along c. Over all directions they range from 4.14 to 10.73.", "Debye temperature: 793 K, from a mean speed of 5.56 km/s, which is over the single crystal's directions and weights the slowest waves most.", "Cahill's model gives 1.64 W/(m K) at 300 K for the conductivity that its lattice would have as a glass, which is roughly the least that it could have.", "Slack's formula gives 9.3 W/(m K) at 300 K, for 20 atoms in the primitive cell and a Grüneisen parameter of 1.78, which is only guessed from Poisson's ratio, 0.30. No scattering of phonons was calculated."]}, "run_times": {"this_calculation": ["The learned potential PET-OMat, finite-difference Hessian to precondition DFT's relaxation, 5 runs (20 atoms): 10 to 13 s each on 4 vCPUs (Intel Xeon), summing to 59 s.", "VASP, LAK relaxation in a fixed cell for the elastic constants, 5 runs (20 atoms, 100 k-points): from 96 s (2 steps) to 7.3 min (4 steps) on 16 vCPUs, summing to 24 min.", "Together these used 6.5 vCPU-hours."]}}